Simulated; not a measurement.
{"formula": "Ag3SbS3", "space_group": "P2_1/c", "property": "orbital make-up of the electronic states", "method": {"name": "r²SCAN, with Löwdin's projections of the states", "program": "our DFT code", "known_error": "In our tests on 61 crystals, our DFT code and VASP agreed within 0.05 eV on a centre and 1 point on a share nine times in ten, but another choice of orbitals often changes a share by 10 to 60% of itself, and typically moves a centre by 0.1 eV, or by 0.3 for an early metal's d and 0.7 for a metal's p."}, "notes": ["Our DFT code projects the states on free atoms' orbitals, made orthogonal by Löwdin's method, and our own script averages over energy, so counts and shares are approximate.", "A shell's centre is the mean energy of the middle 80% of its filled states, over all its element's atoms, and its marks are the means around their 10% and 90% points. Its count includes its share of the bonds, so a formally empty shell has one too.", "Energies are from the valence-band top, and states are counted down to −12 eV, or −17 for Sb 5s, Sb 5p and S 3p. A shell may have gaps between its marks, so its centre is a mean and needn't be a level. Weight in a distant band can pull a mark far out, and the centre too.", "The shares of the highest filled and the lowest empty state are means over any states that are degenerate with them. Those within 0.3 eV can differ, since a flatter band nearby can outweigh that state.", "The rest of the states lies in shells that aren't named, such as most elements' outer s, or in no orbital, as between the atoms. At the lowest empty state it is so large that the named shells are a poor description. Most metals' empty p shells aren't projected on, so their neighbours' counts and shares take in part of that weight.", "These states are calculated without spin–orbit coupling, which would split Sb 5p.", "The remaining notes are on the crystal's structure and ground state.", "r²SCAN puts Cu's and Ag's filled d levels too high, so such a compound's gap is typically 0.6 to 1.1 eV too narrow, and can close."], "values": {"filled_shells": {"Ag 4d": {"electrons_per_atom": 9.8, "centre_eV": -3.51, "lower_mark_eV": -4.8, "upper_mark_eV": -1.9}, "Sb 5s": {"electrons_per_atom": 1.8, "centre_eV": -8.49, "lower_mark_eV": -13.9, "upper_mark_eV": -2.0}, "Sb 5p": {"electrons_per_atom": 2.5, "centre_eV": null, "lower_mark_eV": null, "upper_mark_eV": -1.2}, "S 3p": {"electrons_per_atom": 4.8, "centre_eV": -2.95, "lower_mark_eV": -5.6, "upper_mark_eV": -0.6}}, "shares_within_0.3_eV_of_the_valence_band_top_percent": {"S 3p": 62, "Ag 4d": 28, "Sb 5p": 3, "Sb 5s": 2, "the rest": 6}, "shares_within_0.3_eV_of_the_conduction_band_bottom_percent": {"Sb 5p": 28, "S 3p": 25, "Ag 4d": 5, "Sb 5s": 4, "the rest": 39}, "shares_of_the_highest_filled_state_percent": {"S 3p": 64, "Ag 4d": 26, "Sb 5s": 3, "Sb 5p": 2, "the rest": 5}, "shares_of_the_lowest_empty_state_percent": {"S 3p": 28, "Sb 5p": 11, "Ag 4d": 7, "Sb 5s": 6, "the rest": 48}}, "structure": {"cell": {"a": 6.91, "b": 16.024, "c": 6.275, "beta": 116.4}, "sites": [["Ag", "4e", 0.0161, 0.2428, 0.3038], ["Ag", "4e", 0.0959, 0.5999, 0.5344], ["Ag", "4e", 0.424, 0.1888, 0.202], ["Sb", "4e", 0.3018, 0.0527, 0.6727], ["S", "4e", 0.0367, 0.6359, 0.9487], ["S", "4e", 0.2752, 0.0556, 0.2651], ["S", "4e", 0.4517, 0.6689, 0.6355]], "relaxed_in": "r²SCAN", "starting_structure": "a measured one from the Crystallography Open Database"}, "ground_state": {"method": "r²SCAN", "program": "our DFT code", "energy_above_hull_meV_per_atom": 0, "magnetic_order": "none"}, "notes_on_the_results": {"notes": ["Part of Sb 5p lies far down, among the s bands, which pull its lower mark down to −11.8 eV, and can pull its centre too, which comes out at −4.21 eV, so neither is given as a value."]}, "run_times": {"this_property": ["Our DFT code, r²SCAN single point with density of states (28 atoms, 60 k-points, 360-point k-mesh for the density of states): 2.6 min on 16 vCPUs (AMD EPYC)."]}}